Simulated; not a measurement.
{"formula": "BaLa3Ir", "space_group": "C2/m", "property": "magnetic moments under pressure", "method": {"name": "r²SCAN, from cells of slightly less and more volume with the shape and atoms relaxed, at 0 K", "program": "dft", "known_error": "In our tests of r²SCAN on three strongly magnetic metals, the net moment's fall with pressure was within 12% of the measured one in two of them, but three times too small in YFe₂, and in 29 crystals whose d ln m/d ln V was 1 or more, another meta-GGA found no magnetic order in half, and typically differed by a factor of two in the rest."}, "notes": ["The values leave out spin–orbit coupling.", "The remaining notes are on the crystal's structure and ground state.", "r²SCAN can give a metal moments that are too large, or that the real one lacks, and can choose the wrong order."], "caution": "Some of these results are doubtful; see the notes after them.", "structure": {"cell": {"a": 13.38, "b": 5.885, "c": 11.572, "beta": 117.01}, "sites": [["Ba", "4i", 0.1194, 0, 0.4307], ["La", "4i", 0.1404, 0, 0.9456], ["La", "4i", 0.3725, 0, 0.3131], ["La", "4i", 0.3823, 0, 0.8279], ["Ir", "4i", 0.3834, 0, 0.0779]], "relaxed_in": "r²SCAN", "starting_structure": "a calculated one from the Alexandria database"}, "values": {"log_moment_slope_with_log_volume": null, "hydrostatic_bulk_modulus_GPa": 20.3}, "ground_state": {"method": "r²SCAN", "program": "dft", "energy_above_hull_meV_per_atom": 58, "magnetic_order": "antiferromagnetic"}, "notes_on_the_results": {"notes": ["With 2% less and more volume (steps of 0.02 in ln V), and the shape and atoms relaxed, in the same magnetic order, the pressure changes by +0.41 and −0.40 GPa, which is a bulk modulus of 20.3 GPa. Each 1% of volume changes a by 0.37%, b by 0.26% and c by 0.31%, and the angles too.", "The integral of the spin density's size, which is 0.39 μB per atom, changes by −2.02% when squeezed and by +1.09% when stretched. Those make no single slope, as where the spin state changes. The squeezed side alone gives a d ln m/d ln V of 1.01 and the stretched side 0.55, and neither counts as a result.", "The remaining notes are on the crystal's structure and ground state.", "In its magnetic order, a distortion shifts atoms by up to 0.03 Å, which is averaged out in the structure that is given."]}, "run_times": {"this_property": ["r²SCAN relaxation in a fixed cell, 9 runs (20 atoms, 140 k-points, spin-polarised): from 6.2 min (3 steps) to 37 min (5 steps) on 16 vCPUs, summing to 2.9 h."]}}